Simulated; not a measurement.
{"material": "CuZn(110) on ZrO₂(100) (polar orthorhombic hafnia structure)", "family": "metal films on oxides and halides", "design": {"metal": "CuZn(110)", "substrate": "o-ZrO2(100)"}, "interface": "CuZn(110) on ZrO₂(100) (polar orthorhombic hafnia structure)", "metal_structure": "caesium chloride", "model": "A clean film on a clean face, at 0 K. It is strained to a common cell with at least six of its atoms to a layer, and never to a smaller one or a multiple of that, even where the two lattices match, so it usually meets the face at many different sites. The work of adhesion is the work to part them, or twice the metal's surface energy if that is less. The contact angle follows from it by the Young–Dupré equation.", "method": "r²SCAN+rVV10 with PAW at 450 eV, in the DFT code. The learned potential PET-MAD searched for the face's reconstruction and the film's placing, and DFT relaxed the lowest that it found, with the ceramic's lower half held and the film's outer layers rigid. There is no dipole correction. Each material's crystal and surface energy, and an insulator's band edges, were calculated once beforehand, and aren't among this design's timed runs.", "check_against_measurements": {"summary": "The work of adhesion was compared with published wetting, mostly read at second hand (Harding 1970, Ogino 1973, Li 1992, Gladkikh 2015, and others). Nearly all is of liquid drops, whose works were divided by 0.78, the median ratio of the liquids' measured tensions to the calculated surface energies. On 46 pairs, changes were 0.73 J/m² off, against 0.84 for predicting none, but changes of substrate alone were no better than predicting none, and Fe, Co and Ni on silica came out about 1 J/m² too low. So the least change is supported only for a change of metal. A single contact angle, fitted to all pairs, does better, at 0.60. Pairs that reacted in the laboratory were left out, though some are allowed here, such as Ti on MgO. The angle was not scored, and the height and the barrier are unchecked. Three pairs that were found later, on Y₂O₃ and BaTiO₃, were missed by 0.4 to 0.6 J/m², and leave those figures nearly as they are. Only 16 of the listed crystals were compared, so the rest are unchecked, as are films of Sb, Bi and compounds.", "properties": {"work of adhesion": {"bar": "missed, with an error in a change of 0.73 J/m² where at most 0.45 was allowed, and 73% of signs right where 80% were needed", "least_change_taken_as_resolved": "0.8 J/m²"}}, "failed": {"a work of adhesion's change between two substrates": "an error in a change of 0.68 J/m², against a bar of 0.45 and 0.60 for predicting no change"}}, "known_limit": "The work to part is the strained film's, while the metal's surface energy is the unstrained one. The contact angle, the cap on the work of adhesion and any interface energy therefore mix the two, and may be biased where the strain changes the film's area by over 5%, as it does in this cell. The size of that bias wasn't calculated.", "warnings": ["The film is perfectly ordered, and none of its elements is let gather at a face. Its contact angle is only formal."], "work_of_adhesion_J_per_m2": 0.94, "work_to_part_J_per_m2": 0.94, "work_to_part_before_sides_relax_J_per_m2": 1.14, "work_to_part_by_PET_MAD_J_per_m2": 0.75, "given_back_as_sides_relax_J_per_m2": {"film": 0.07, "ceramic": 0.14}, "contact_angle_degrees": 115, "metal_surface_energy_J_per_m2": 1.61, "ceramic_surface_energy_mean_of_both_faces_J_per_m2": 1.82, "first_layer_above_highest_ceramic_atom_angstrom": 1.8, "first_layer_to_nearest_ceramic_atom": {"Cu–O": {"least_angstrom": 1.98, "mean_angstrom": 2.54, "film_atoms": 6, "film_atoms_near_the_least": 3, "near_means_within_angstrom": 0.35}, "Cu–Zr": {"least_angstrom": 2.93, "mean_angstrom": 3.29, "film_atoms": 6, "film_atoms_near_the_least": 3, "near_means_within_angstrom": 0.35}, "Zn–O": {"least_angstrom": 1.99, "mean_angstrom": 2.4, "film_atoms": 6, "film_atoms_near_the_least": 4, "near_means_within_angstrom": 0.35}, "Zn–Zr": {"least_angstrom": 3.11, "mean_angstrom": 3.22, "film_atoms": 6, "film_atoms_near_the_least": 6, "near_means_within_angstrom": 0.35}}, "in_the_top_angstrom_of_a_cell_of_the_bare_face": "2 O and 1 Zr", "area_angstrom2": 77.2, "film_principal_strains": [0.0665, 0.01], "angle_as_laid_between_film_shortest_in_plane_bond_and_face_shortest_repeat_degrees": 0.0, "k_mesh": [5, 2, 1], "electron_barrier_with_HSE06_edges_eV": 1.23, "ceramic_HSE06_gap_on_its_mesh_eV": 5.52, "barrier_range_over_the_middle_atoms_eV": 0.22, "barrier_definition": "The bulk's HSE06 conduction edge, lined up on the electrostatic potential at the slab's middle atoms, less the slab's r²SCAN+rVV10 Fermi level. The range is the span of those atoms' line-ups. That span is between single sites of a thin, relaxed slab, and isn't the mean's error. In 173 test designs the innermost atoms alone moved the mean by at most about 0.25 eV.", "bulk_HSE06_and_r2SCAN_edges_seconds_on_16_CPUs": 137, "crystals": ["ZrO₂ is indexed in Pca21, with a = 5.271 Å, b = 5.061 Å, c = 5.084 Å, as DFT relaxed it. It started from the Materials Project's entry mp-556605, which PET-MAD relaxed first.", "CuZn is indexed in Pm-3m, with a = 2.906 Å, as DFT relaxed it. It started from the Crystallography Open Database's entry 9008814, which PET-MAD relaxed first."], "structure_relaxed_by_PET_MAD": {"cell_angstrom": [[0.0, 5.084, 0.0], [-15.184, 0.0, 0.0], [0.0, 0.0, 28.998]], "elements": ["O", "O", "O", "O", "O", "O", "Zr", "Zr", "Zr", "Zr", "Zr", "Zr", "O", "O", "O", "O", "O", "O", "O", "O", "O", "O", "O", "O", "Zr", "Zr", "Zr", "Zr", "Zr", "Zr", "O", "O", "O", "O", "O", "O", "O", "O", "O", "O", "O", "O", "Zr", "Zr", "Zr", "Zr", "Zr", "Zr", "O", "O", "O", "O", "O", "O", "O", "O", "O", "O", "O", "O", "Zr", "Zr", "Zr", "Zr", "Zr", "Zr", "O", "O", "O", "O", "O", "O", "Zn", "Zn", "Zn", "Zn", "Zn", "Zn", "Cu", "Cu", "Cu", "Cu", "Cu", "Cu", "Zn", "Zn", "Zn", "Zn", "Zn", "Zn", "Cu", "Cu", "Cu", "Cu", "Cu", "Cu", "Zn", "Zn", "Zn", "Zn", "Zn", "Zn", "Cu", "Cu", "Cu", "Cu", "Cu", "Cu", "Zn", "Zn", "Zn", "Zn", "Zn", "Zn", "Cu", "Cu", "Cu", "Cu", "Cu", "Cu"], "positions_angstrom": [[-5.031, 1.287, 5.5], [-15.154, 1.287, 5.5], [-10.093, 1.287, 5.5], [-7.622, 4.002, 5.714], [-2.561, 4.002, 5.714], [-12.684, 4.002, 5.714], [-8.908, 2.564, 6.45], [-3.847, 2.564, 6.45], [-13.97, 2.564, 6.45], [-6.284, 0.098, 6.616], [-1.223, 0.098, 6.616], [-11.346, 0.098, 6.616], [-7.37, 1.661, 7.29], [-2.308, 1.661, 7.29], [-12.431, 1.661, 7.29], [-10.01, 3.856, 7.591], [-4.948, 3.856, 7.591], [-15.071, 3.856, 7.591], [-10.007, 1.322, 8.09], [-4.946, 1.322, 8.09], [-15.068, 1.322, 8.09], [-7.329, 4.3, 8.458], [-2.267, 4.3, 8.458], [-12.39, 4.3, 8.458], [-6.279, 2.582, 9.055], [-1.218, 2.582, 9.055], [-11.341, 2.582, 9.055], [-8.959, 0.035, 9.337], [-3.898, 0.035, 9.337], [-14.02, 0.035, 9.337], [-7.946, 1.831, 9.902], [-2.884, 1.831, 9.902], [-13.007, 1.831, 9.902], [-5.254, 3.814, 10.425], [-0.193, 3.814, 10.425], [-10.316, 3.814, 10.425], [-5.254, 1.271, 10.615], [-0.193, 1.271, 10.615], [-10.316, 1.271, 10.615], [-7.938, 4.345, 11.15], [-2.858, 4.329, 11.138], [-12.996, 4.342, 11.154], [-8.963, 2.56, 11.66], [-3.884, 2.558, 11.656], [-14.001, 2.555, 11.66], [-6.267, 0.026, 11.948], [-1.184, -0.001, 11.959], [-11.316, 0.014, 11.967], [-7.304, 1.783, 12.567], [-2.264, 1.717, 12.589], [-12.363, 1.763, 12.567], [-10.005, 3.822, 12.981], [-4.946, 3.837, 12.958], [-15.071, 3.793, 13.006], [-9.992, 1.254, 13.442], [-4.926, 1.275, 13.425], [-15.062, 1.232, 13.451], [-7.325, 4.297, 13.814], [-2.303, 4.194, 13.769], [-12.416, 4.252, 13.814], [-6.303, 2.603, 14.303], [-1.246, 2.565, 14.328], [-11.371, 2.581, 14.344], [-8.935, -0.011, 14.653], [-3.876, -0.031, 14.592], [-14.006, -0.038, 14.666], [-7.727, 1.608, 15.294], [-2.554, 1.399, 15.325], [-12.798, 1.531, 15.271], [-4.992, 3.637, 15.496], [-15.212, 3.647, 15.621], [-10.099, 3.66, 15.519], [-12.645, 3.976, 17.565], [-10.174, 5.762, 17.523], [-15.256, 7.464, 17.406], [-20.304, 4.067, 17.438], [-17.767, 5.944, 17.31], [-22.86, 7.153, 17.274], [-12.822, 6.461, 17.313], [-10.074, 3.208, 17.472], [-15.115, 4.983, 17.434], [-20.312, 6.543, 17.606], [-17.753, 3.43, 17.652], [-22.884, 4.631, 17.62], [-13.936, 5.752, 19.459], [-11.483, 7.408, 19.363], [-16.402, 4.141, 19.478], [-21.578, 5.655, 19.49], [-19.091, 7.542, 19.485], [-24.183, 4.083, 19.537], [-11.422, 4.884, 19.493], [-24.055, 6.656, 19.442], [-14.01, 3.185, 19.449], [-18.96, 5.002, 19.381], [-16.596, 6.682, 19.388], [-21.654, 3.09, 19.301], [-12.728, 4.085, 21.443], [-10.197, 5.78, 21.443], [-15.259, 7.474, 21.443], [-20.32, 4.085, 21.443], [-17.789, 5.78, 21.443], [-22.851, 7.474, 21.443], [-12.728, 6.627, 21.443], [-10.197, 3.238, 21.443], [-15.258, 4.932, 21.443], [-20.32, 6.627, 21.443], [-17.789, 3.238, 21.443], [-22.85, 4.932, 21.443], [-13.993, 5.78, 23.498], [-11.463, 7.474, 23.498], [-16.524, 4.085, 23.498], [-21.585, 5.78, 23.498], [-19.055, 7.474, 23.498], [-24.116, 4.085, 23.498], [-11.462, 4.932, 23.498], [-24.116, 6.627, 23.498], [-13.993, 3.238, 23.498], [-19.054, 4.932, 23.498], [-16.524, 6.627, 23.498], [-21.585, 3.238, 23.498]]}, "structure_relaxed_by_DFT": {"cell_angstrom": [[0.0, 5.084, 0.0], [-15.184, 0.0, 0.0], [0.0, 0.0, 28.998]], "elements": ["O", "O", "O", "O", "O", "O", "Zr", "Zr", "Zr", "Zr", "Zr", "Zr", "O", "O", "O", "O", "O", "O", "O", "O", "O", "O", "O", "O", "Zr", "Zr", "Zr", "Zr", "Zr", "Zr", "O", "O", "O", "O", "O", "O", "O", "O", "O", "O", "O", "O", "Zr", "Zr", "Zr", "Zr", "Zr", "Zr", "O", "O", "O", "O", "O", "O", "O", "O", "O", "O", "O", "O", "Zr", "Zr", "Zr", "Zr", "Zr", "Zr", "O", "O", "O", "O", "O", "O", "Zn", "Zn", "Zn", "Zn", "Zn", "Zn", "Cu", "Cu", "Cu", "Cu", "Cu", "Cu", "Zn", "Zn", "Zn", "Zn", "Zn", "Zn", "Cu", "Cu", "Cu", "Cu", "Cu", "Cu", "Zn", "Zn", "Zn", "Zn", "Zn", "Zn", "Cu", "Cu", "Cu", "Cu", "Cu", "Cu", "Zn", "Zn", "Zn", "Zn", "Zn", "Zn", "Cu", "Cu", "Cu", "Cu", "Cu", "Cu"], "positions_angstrom": [[-5.031, 1.287, 5.5], [-15.154, 1.287, 5.5], [-10.093, 1.287, 5.5], [-7.622, 4.002, 5.714], [-2.561, 4.002, 5.714], [-12.684, 4.002, 5.714], [-8.908, 2.564, 6.45], [-3.847, 2.564, 6.45], [-13.97, 2.564, 6.45], [-6.284, 0.098, 6.616], [-1.223, 0.098, 6.616], [-11.346, 0.098, 6.616], [-7.37, 1.661, 7.29], [-2.308, 1.661, 7.29], [-12.431, 1.661, 7.29], [-10.01, 3.856, 7.591], [-4.948, 3.856, 7.591], [-15.071, 3.856, 7.591], [-10.007, 1.322, 8.09], [-4.946, 1.322, 8.09], [-15.068, 1.322, 8.09], [-7.329, 4.3, 8.458], [-2.267, 4.3, 8.458], [-12.39, 4.3, 8.458], [-6.279, 2.582, 9.055], [-1.218, 2.582, 9.055], [-11.341, 2.582, 9.055], [-8.959, 0.035, 9.337], [-3.898, 0.035, 9.337], [-14.02, 0.035, 9.337], [-7.946, 1.831, 9.902], [-2.884, 1.831, 9.902], [-13.007, 1.831, 9.902], [-5.254, 3.814, 10.425], [-0.193, 3.814, 10.425], [-10.316, 3.814, 10.425], [-5.254, 1.271, 10.615], [-0.193, 1.271, 10.615], [-10.316, 1.271, 10.615], [-7.943, 4.36, 11.129], [-2.862, 4.343, 11.113], [-13.002, 4.357, 11.134], [-8.979, 2.564, 11.693], [-3.895, 2.565, 11.686], [-14.011, 2.556, 11.694], [-6.282, 0.04, 11.974], [-1.196, 0.007, 11.989], [-11.33, 0.024, 11.998], [-7.296, 1.819, 12.55], [-2.256, 1.744, 12.57], [-12.345, 1.802, 12.547], [-9.995, 3.841, 12.961], [-4.936, 3.862, 12.936], [-15.053, 3.812, 12.993], [-9.983, 1.276, 13.416], [-4.924, 1.297, 13.393], [-15.06, 1.246, 13.419], [-7.29, 4.345, 13.818], [-2.284, 4.222, 13.757], [-12.382, 4.295, 13.814], [-6.281, 2.629, 14.32], [-1.222, 2.582, 14.348], [-11.342, 2.602, 14.376], [-8.915, 0.044, 14.676], [-3.867, 0.003, 14.595], [-13.988, -0.009, 14.678], [-7.744, 1.682, 15.282], [-2.582, 1.455, 15.309], [-12.879, 1.636, 15.216], [-4.931, 3.624, 15.471], [-15.235, 3.694, 15.611], [-10.085, 3.715, 15.493], [-12.669, 4.042, 17.525], [-10.223, 5.822, 17.407], [-15.248, 7.463, 17.378], [-20.351, 4.118, 17.388], [-17.718, 5.922, 17.295], [-22.877, 7.31, 17.26], [-12.791, 6.521, 17.238], [-10.151, 3.247, 17.414], [-15.151, 4.99, 17.364], [-20.322, 6.58, 17.51], [-17.784, 3.412, 17.624], [-22.9, 4.771, 17.568], [-13.935, 5.786, 19.367], [-11.507, 7.435, 19.298], [-16.419, 4.203, 19.393], [-21.569, 5.712, 19.419], [-19.118, 7.536, 19.407], [-24.174, 4.031, 19.44], [-11.393, 4.908, 19.424], [-24.052, 6.589, 19.359], [-14.034, 3.228, 19.386], [-18.986, 4.998, 19.324], [-16.612, 6.752, 19.36], [-21.642, 3.155, 19.276], [-12.722, 4.085, 21.349], [-10.192, 5.78, 21.349], [-15.253, 7.474, 21.349], [-20.314, 4.085, 21.349], [-17.784, 5.78, 21.349], [-22.845, 7.474, 21.349], [-12.722, 6.627, 21.349], [-10.192, 3.237, 21.349], [-15.253, 4.932, 21.349], [-20.314, 6.627, 21.349], [-17.784, 3.237, 21.349], [-22.845, 4.932, 21.349], [-13.988, 5.78, 23.404], [-11.457, 7.474, 23.404], [-16.518, 4.085, 23.404], [-21.58, 5.78, 23.404], [-19.049, 7.474, 23.404], [-24.11, 4.085, 23.404], [-11.457, 4.932, 23.404], [-24.11, 6.627, 23.404], [-13.988, 3.237, 23.404], [-19.049, 4.932, 23.404], [-16.518, 6.627, 23.404], [-21.58, 3.237, 23.404]]}, "run_times": ["search of a film's placings with PET-MAD (120 atoms): 124 s on 16 vCPUs (AMD EPYC).", "r²SCAN+rVV10 relaxation of a slab, 5 runs (48 to 120 atoms): 58 to 369 s each on 16 vCPUs (AMD EPYC, Intel Xeon).", "r²SCAN+rVV10 levels of a slab (120 atoms): 96 s on 16 vCPUs (AMD EPYC)."]}